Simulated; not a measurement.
{"material": "amorphous Ta₀.₈Mg₀.₂O₂.₂ on SiGe₃", "family": "amorphous insulators on silicon, germanium and other cubic channels", "design": {"channel": "SiGe3", "host": "Ta", "guest": "Mg", "share": 0.2, "nitrogen": 0}, "what": "one cell of amorphous Ta₀.₈Mg₀.₂O₂.₂", "formula": "Mg6Ta24O66", "method": "Quenched from the melt with the learned potential PET-MAD, which also gave the vibrations, and relaxed with its cell in r²SCAN (our DFT code). The gap with vibrations is from one snapshot, so its difference from the gap at rest is noisy. A gap is at Γ. It passes over one filled level for every 20 anions, and up to as many empty ones that are spread over fewer than ten atoms. The optical permittivity is from r²SCAN in VASP.", "check_against_measurements": {"summary": "This method failed its check, against internal photoemission from one group on 12 channels and photoemission from seven groups on silicon. Between channels, a change in the insulator's conduction edge over the channel's valence edge was 0.68 eV off (root mean square), where 0.5 was allowed and predicting no change gives 0.70. A change of insulator was 0.69 eV off for electrons, against 0.64, and 0.87 for holes, against 0.92. Without silica, both were about twice as far off as predicting no change. Against internal photoemission, the conduction edges of insulators other than silica lay 0.5 eV too low on silicon, on average, and 0.5 eV too high on germanium. Barriers for holes were 0.7 eV too high on average, and Al₂O₃'s and HfO₂'s on silicon 0.9 to 2.3 eV too high. Nine of the alloy channels weren't compared, SiGe among them. The channel's gap, which the barrier for electrons subtracts, is unchecked, as are the density, the permittivity and the bonds.", "properties": {}}, "caveats": ["By our own rule, a cell is partly crystallised if its cations' strongest Bragg peak is over half a perfect crystal's. Glassy ones have 0.15 to 0.4 of it, and some lie between.", "The hybrid's gaps of these glasses can miss those of real films by about 2 eV either way. Silica's is 9.9 eV against a measured 8.9 (Afanas'ev and Stesmans, 2000)."], "quench_ps": 13.8, "partly_crystallised": false, "density_g_cm3": 6.499, "optical_permittivity_zz": 3.771, "gap_ev": {"r2scan": 3.982, "hse06": 5.061, "dielectric_dependent_pbe0": 5.972, "dielectric_dependent_pbe0_with_vibrations": 5.866}, "cations": {"Mg": {"anions_around": 5.0, "median_bond_angstrom": 2.034}, "Ta": {"anions_around": 5.375, "median_bond_angstrom": 1.946}}, "largest_force_left_ev_angstrom": 0.026, "structure_from_learned_potential": {"lattice_angstrom": [[11.235, 0.0, 0.0], [0.0, 11.235, 0.0], [0.0, 0.0, 11.235]], "sites_fractional": [["Ta", 0.0611, 0.7001, 0.5002], ["O", 0.6321, 0.3248, 0.8903], ["Ta", 0.3281, 0.1351, 0.0575], ["O", 0.0635, 0.0112, 0.6306], ["O", 0.2787, 0.9676, 0.867], ["O", 0.797, 0.9068, 0.6981], ["Ta", 0.7237, 0.2935, 0.0507], ["Mg", 0.4187, 0.8646, 0.563], ["Ta", 0.8707, 0.5667, 0.3677], ["Ta", 0.5306, 0.6093, 0.6889], ["Ta", 0.6352, 0.007, 0.4255], ["Ta", 0.9804, 0.9924, 0.1321], ["Ta", 0.065, 0.0231, 0.449], ["O", 0.5547, 0.3719, 0.369], ["O", 0.734, 0.6974, 0.9124], ["O", 0.2157, 0.7481, 0.9317], ["O", 0.5519, 0.6106, 0.1155], ["O", 0.7526, 0.693, 0.4247], ["Mg", 0.8391, 0.8112, 0.9996], ["O", 0.7412, 0.3565, 0.6686], ["O", 0.6355, 0.1393, 0.7641], ["O", 0.3863, 0.8139, 0.4005], ["O", 0.1948, 0.6453, 0.3906], ["O", 0.8602, 0.9758, 0.9271], ["O", 0.2351, 0.9985, 0.0928], ["O", 0.3848, 0.3726, 0.8111], ["Ta", 0.194, 0.0447, 0.742], ["O", 0.3194, 0.9936, 0.6243], ["O", 0.9573, 0.7128, 0.3476], ["Ta", 0.7599, 0.803, 0.566], ["O", 0.7922, 0.9313, 0.441], ["O", 0.974, 0.5421, 0.4941], ["O", 0.6737, 0.6836, 0.6553], ["O", 0.0786, 0.3273, 0.7963], ["O", 0.8558, 0.2649, 0.9234], ["Ta", 0.5873, 0.7002, 0.9776], ["O", 0.5206, 0.4777, 0.5874], ["O", 0.5836, 0.3566, 0.1304], ["O", 0.8056, 0.374, 0.4199], ["O", 0.6159, 0.9057, 0.2886], ["Ta", 0.5689, 0.4849, 0.239], ["O", 0.1237, 0.6788, 0.656], ["O", 0.9797, 0.6285, 0.9288], ["O", 0.0151, 0.8575, 0.0549], ["Mg", 0.8072, 0.8113, 0.2863], ["O", 0.6452, 0.1256, 0.2783], ["O", 0.8799, 0.1335, 0.7073], ["Mg", 0.6419, 0.3557, 0.5279], ["O", 0.92, 0.7607, 0.5787], ["O", 0.3084, 0.7662, 0.1556], ["Ta", 0.8017, 0.2237, 0.3585], ["O", 0.5216, 0.5956, 0.8559], ["O", 0.6565, 0.8536, 0.0533], ["O", 0.0663, 0.0923, 0.8451], ["O", 0.9511, 0.5033, 0.2318], ["O", 0.1106, 0.8605, 0.4658], ["O", 0.7153, 0.5293, 0.279], ["Ta", 0.1002, 0.6882, 0.8281], ["O", 0.4319, 0.1537, 0.9195], ["O", 0.6961, 0.1657, 0.4844], ["O", 0.8218, 0.9615, 0.1802], ["O", 0.0052, 0.1465, 0.0713], ["Ta", 0.5036, 0.249, 0.8095], ["O", 0.6748, 0.1309, 0.0415], ["Ta", 0.6262, 0.9951, 0.1355], ["Ta", 0.7699, 0.2367, 0.7711], ["O", 0.0227, 0.4099, 0.0284], ["O", 0.0543, 0.9867, 0.2816], ["Mg", 0.4832, 0.2185, 0.3165], ["O", 0.5937, 0.8943, 0.5469], ["O", 0.2484, 0.1977, 0.6947], ["Ta", 0.9109, 0.5507, 0.0728], ["O", 0.9371, 0.1433, 0.4112], ["Ta", 0.9253, 0.9798, 0.7796], ["Ta", 0.2286, 0.3963, 0.7471], ["O", 0.2553, 0.4401, 0.5954], ["O", 0.4687, 0.0727, 0.442], ["Ta", 0.3263, 0.7005, 0.309], ["O", 0.8141, 0.2659, 0.1915], ["O", 0.3735, 0.2166, 0.1856], ["O", 0.4174, 0.7123, 0.6437], ["O", 0.033, 0.844, 0.7981], ["O", 0.1925, 0.5392, 0.8228], ["O", 0.4233, 0.5595, 0.3222], ["Ta", 0.0445, 0.2666, 0.9533], ["O", 0.2115, 0.2375, 0.9893], ["O", 0.4558, 0.8102, 0.9473], ["O", 0.8441, 0.6915, 0.1347], ["Ta", 0.3103, 0.8619, 0.0067], ["Ta", 0.3537, 0.1563, 0.5405], ["Mg", 0.3868, 0.4439, 0.4742], ["O", 0.4732, 0.2308, 0.6383], ["O", 0.4638, 0.0024, 0.0968], ["O", 0.3523, 0.2792, 0.4326], ["O", 0.7792, 0.462, 0.0361], ["O", 0.1997, 0.1087, 0.4533]]}, "structure_after_r2scan": {"lattice_angstrom": [[11.527, 0.102, 0.093], [0.102, 10.999, 0.225], [0.093, 0.225, 11.18]], "sites_fractional": [["Ta", 0.0532, 0.6899, 0.4881], ["O", 0.6346, 0.3215, 0.8838], ["Ta", 0.333, 0.1592, 0.0687], ["O", 0.0478, 0.0239, 0.6135], ["O", 0.2593, 0.9804, 0.8784], ["O", 0.8123, 0.8799, 0.7203], ["Ta", 0.7327, 0.3047, 0.0472], ["Mg", 0.4302, 0.8624, 0.5508], ["Ta", 0.8635, 0.5648, 0.3577], ["Ta", 0.5272, 0.5946, 0.6974], ["Ta", 0.6479, 0.016, 0.4509], ["Ta", 0.9762, 0.9779, 0.115], ["Ta", 0.0662, 0.0258, 0.4412], ["O", 0.5562, 0.3609, 0.3639], ["O", 0.6809, 0.7327, 0.9118], ["O", 0.2227, 0.7377, 0.9129], ["O", 0.5214, 0.6185, 0.1223], ["O", 0.7525, 0.6896, 0.4386], ["Mg", 0.7777, 0.832, 0.0061], ["O", 0.7506, 0.3613, 0.6627], ["O", 0.6403, 0.1343, 0.7632], ["O", 0.3785, 0.8135, 0.3955], ["O", 0.1898, 0.638, 0.3877], ["O", 0.8918, 0.9522, 0.9385], ["O", 0.2715, 0.0104, 0.1184], ["O", 0.3863, 0.3554, 0.8106], ["Ta", 0.1829, 0.022, 0.7388], ["O", 0.311, 0.9732, 0.626], ["O", 0.9444, 0.7182, 0.338], ["Ta", 0.7623, 0.7848, 0.5838], ["O", 0.8009, 0.9307, 0.4691], ["O", 0.9766, 0.5307, 0.4731], ["O", 0.6719, 0.6622, 0.6713], ["O", 0.0784, 0.3314, 0.7851], ["O", 0.8595, 0.2677, 0.9155], ["Ta", 0.5394, 0.7171, 0.9807], ["O", 0.5237, 0.4586, 0.5988], ["O", 0.5937, 0.3664, 0.1235], ["O", 0.7984, 0.3905, 0.4155], ["O", 0.6329, 0.9119, 0.3152], ["Ta", 0.5666, 0.4881, 0.2382], ["O", 0.1331, 0.6686, 0.6354], ["O", 0.9914, 0.6212, 0.8919], ["O", 0.0924, 0.8746, 0.0574], ["Mg", 0.8068, 0.8341, 0.3171], ["O", 0.6976, 0.1183, 0.2949], ["O", 0.8692, 0.1214, 0.7118], ["Mg", 0.6513, 0.3592, 0.5225], ["O", 0.9185, 0.7333, 0.5867], ["O", 0.2887, 0.7523, 0.1592], ["Ta", 0.8113, 0.2331, 0.3582], ["O", 0.491, 0.6041, 0.8637], ["O", 0.6143, 0.8719, 0.0742], ["O", 0.0588, 0.0969, 0.8333], ["O", 0.9368, 0.5111, 0.216], ["O", 0.095, 0.8563, 0.4554], ["O", 0.7048, 0.5505, 0.2691], ["Ta", 0.1198, 0.6758, 0.8064], ["O", 0.4464, 0.1417, 0.9395], ["O", 0.7054, 0.1774, 0.4957], ["O", 0.8181, 0.9348, 0.1628], ["O", 0.0009, 0.1373, 0.0671], ["Ta", 0.5081, 0.2343, 0.8149], ["O", 0.6958, 0.1354, 0.0501], ["Ta", 0.6326, 0.0107, 0.1605], ["Ta", 0.7685, 0.2388, 0.7709], ["O", 0.0266, 0.4041, 0.0178], ["O", 0.0201, 0.988, 0.2739], ["Mg", 0.4601, 0.2161, 0.3033], ["O", 0.6056, 0.888, 0.5674], ["O", 0.2367, 0.1858, 0.6816], ["Ta", 0.9195, 0.5526, 0.047], ["O", 0.9484, 0.1626, 0.4086], ["Ta", 0.9334, 0.9709, 0.7762], ["Ta", 0.2346, 0.3785, 0.7411], ["O", 0.2641, 0.4341, 0.5922], ["O", 0.4799, 0.0633, 0.4532], ["Ta", 0.3233, 0.6929, 0.3132], ["O", 0.8191, 0.2853, 0.1895], ["O", 0.3476, 0.2714, 0.1794], ["O", 0.4284, 0.7016, 0.6298], ["O", 0.076, 0.8642, 0.773], ["O", 0.2087, 0.5277, 0.815], ["O", 0.4261, 0.5537, 0.3349], ["Ta", 0.0453, 0.2602, 0.9404], ["O", 0.2089, 0.2321, 0.9758], ["O", 0.4209, 0.8372, 0.9693], ["O", 0.8727, 0.7061, 0.0822], ["Ta", 0.2612, 0.8629, 0.0207], ["Ta", 0.3493, 0.1417, 0.5456], ["Mg", 0.3982, 0.4337, 0.478], ["O", 0.4604, 0.199, 0.6531], ["O", 0.4879, 0.0865, 0.1756], ["O", 0.3544, 0.2705, 0.4364], ["O", 0.7848, 0.4747, 0.0127], ["O", 0.209, 0.0912, 0.438]]}, "run_times": ["r²SCAN and HSE06 on the channel's crystal in our DFT code (8 atoms): 227 s on 16 vCPUs (AMD EPYC).", "melt, quench and vibrations of the glass with PET-MAD, 6 runs (96 atoms): 1,979 to 2,067 s each on 4 vCPUs (AMD EPYC).", "r²SCAN relaxation of the glass in our DFT code, 6 runs (96 atoms): 147 to 316 s each on 16 vCPUs (AMD EPYC).", "levels of the glass in our DFT code, once with HSE06 and twice with dielectric-dependent PBE0, 6 runs (96 atoms): 260 to 437 s each on 16 vCPUs (AMD EPYC, Intel Xeon).", "melt and quench of the insulator on the channel with PET-MAD, 10 runs (232 atoms): 490 to 1,484 s each on 16 vCPUs (AMD EPYC, Intel Xeon).", "r²SCAN relaxation of the stack in our DFT code, 10 runs (232 atoms): 252 to 480 s each on 16 vCPUs (AMD EPYC, Intel Xeon)."]}